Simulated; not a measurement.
{"material": "F-43m NiMnSb(110) on Fm-3m Au(110)", "family": "joints between two conductors", "design": {"substrate": "Au", "film": "NiMnSb", "fit": 1}, "method": "One abrupt interface between two stoichiometric slabs in vacuum, at 0 K, with the film strained to the substrate. Indices are on the axes of each space group's standard setting. Each crystal was relaxed beforehand in r²SCAN+rVV10 in VASP. The learned potential PET-MAD ranked its faces and endings, and with D3 chose the arrangement, and but for magnetic metals and some other magnets set the film's thinning and inner displacements and each slab's far face, which DFT holds as they are. r²SCAN+rVV10 in our DFT code (PAW, 480 eV, dipole correction) relaxed up to 6 Å on each side of the interface, and the same atoms of each slab alone, for up to three pairs of endings. The values are those of the pair with the highest work of separation less the cost of its two cuts, which is the potential's less what the bare slabs gain in DFT.", "check_against_measurements": {"summary": "The works were compared with published values for 30 pairs. The 6 pairs of solid elements, whose values rest on estimated surface energies, were 0.27 J/m² off (root mean square), but the 24 of a metal on a carbide, nitride or boride, mostly measured as liquid drops and then raised by 28% (the median by which the solid metals' calculated surface energies exceed their liquids' measured surface tensions), were 1.3 J/m² too high on average, and their differences hardly beat predicting none (1.15 against 1.26 J/m²). The work functions of 41 faces, nearly all of elements, were 0.31 eV off, and 0.11 eV too low on average. Works between other compounds, and the distance, are unchecked. About a fifth of the library was added after this comparison: most of its magnets, ordered alloys and semimetals, every crystal of over 24 atoms, and those with Pr, Nd or a noble gas.", "properties": {"work of separation": {"bar": "missed, with an error in a change of 1.18 J/m², against a bar of 0.45 and 1.44 for predicting no change", "least_change_taken_as_resolved": "1.45 J/m²"}, "contact potential": {"bar": "missed, with an error in a change of 0.41 eV, against a bar of 0.30 and 0.82 for predicting no change", "least_change_taken_as_resolved": "0.45 eV"}}}, "warnings": ["r²SCAN often makes a magnetic metal's moments too large, as it may NiMnSb's.", "Nothing tests how far the two crystals would react in time, or whether this interface could be grown. Other faces, endings or oxygen contents can give very different values."], "substrate": {"formula": "Au", "space_group": "Fm-3m", "lattice_lengths_A": [4.112, 4.112, 4.112], "face": "(110)", "cells_in_the_ending": 1, "outer_planes_before_relaxing": "Au, Au at 1.5 Å, Au at 2.9 Å", "bare_work_function_eV": 5.04}, "film": {"formula": "NiMnSb", "space_group": "F-43m", "lattice_lengths_A": [5.867, 5.867, 5.867], "face": "(110)", "cells_in_the_ending": 1, "outer_planes_before_relaxing": "NiMnSb, NiMnSb at 2.1 Å", "on_the_relaxed_bare_face": "each element's outermost atom lies at a depth of 0.0 Å for Sb, 0.2 Å for Mn and 0.2 Å for Ni", "note": "The lattice lengths are the unstrained crystal's, and the bare levels the strained film's.", "bare_work_function_eV": 4.55}, "fit": "1 cell of NiMnSb(110) on 2 of Au(110), with [1-10] along [001], in 23.9 Å² and 34 atoms; the film is strained by −0.9% and −0.9% in the plane and +1.0% along its normal", "values": {"work_of_separation_J_per_m2": 2.48, "shortest_distance_across_A": 2.57, "contact_potential_eV": -0.49}, "standard_errors": {}, "definitions": {"work_of_separation_J_per_m2": "The energy to part the interface into two relaxed slabs, with the film still strained.", "shortest_distance_across_A": "The shortest distance between an atom of the substrate and one of the film.", "contact_potential_eV": "The film's work function less the substrate's, on the bare faces that join."}, "search": ["the learned potential PET-MAD, with D3's dispersion, relaxed 32 placings, and has a work of separation of 2.65 J/m² for this one", "NiMnSb ends, before relaxing and in one cell of its face, in NiMnSb, NiMnSb at 2.1 Å", "the potential has no spin, and was given Ti in place of Mn", "in the search, magnetic NiMnSb kept its bulk's structure throughout"], "other_endings": [], "bonding": "shortest distance across 2.57 Å (Ni–Au, the film's atom first); contacts within 1.17 times their covalent radii and 0.7 Å of both atoms' shortest: Ni–Au 8.4 per nm² at 2.57–2.59 Å, Mn–Au 8.4 per nm² at 2.74–2.75 Å, Sb–Au 8.4 per nm² at 2.91–2.92 Å", "magnetism": ["bulk NiMnSb is ferromagnetic, with 3.9 µB on Mn and 4.0 µB for each formula unit, which came lowest from 9 collinear starts in VASP's r²SCAN before it was relaxed, by 77 meV for each magnetic atom; longer and non-collinear orders weren't tried, and the real crystal's may differ", "in our DFT code's spheres, which differ from VASP's, its magnetic atoms nearest the interface have 4.0 µB on Mn, against 4.0 µB on Mn at the bare face; inside the slab they have 3.8 µB on Mn", "with spins started as in the bulk, the joined cell has 24.8 µB, and its parts 24.7"], "moments_of_the_structures_atoms_bohr_magnetons": [0.0, 0.0, -0.0, 0.0, 0.01, -0.0, -0.01, 0.0, -0.0, 0.0, 0.0, 0.0, -0.01, 0.01, 0.0, 0.03, 4.01, 0.15, -0.1, 3.86, 0.18, -0.04, 3.85, 0.21, -0.06, 3.85, 0.23, -0.05, 3.82, 0.2, -0.04, 4.01, 0.14, -0.06], "structure": {"cell_A": [[0.0, 4.112, 0.0], [-5.815, 0.0, 0.0], [0.0, 0.0, 35.84]], "symbols": "Au Au Au Au Au Au Au Au Au Au Au Au Au Au Au Au Mn Ni Sb Mn Ni Sb Mn Ni Sb Mn Ni Sb Mn Ni Sb Mn Ni Sb", "substrate_atoms": 16, "positions_from_the_learned_potential_A": [[-1.45, 2.05, 6.61], [-2.9, 4.11, 7.87], [-1.45, 2.05, 9.45], [-2.91, 0.0, 10.87], [-1.43, 2.06, 12.34], [-2.89, 0.01, 13.75], [-1.39, 2.06, 15.28], [-2.89, 0.0, 16.52], [-4.35, 2.05, 6.61], [-5.81, 4.11, 7.87], [-4.36, 2.05, 9.45], [-5.81, 0.0, 10.87], [-4.36, 2.06, 12.34], [-5.8, 0.0, 13.85], [-4.38, 2.06, 15.29], [-5.71, 0.01, 16.88], [-3.04, 0.02, 29.23], [-4.49, 2.08, 29.23], [-0.13, 0.02, 29.23], [-0.13, 2.08, 27.14], [-1.59, 0.02, 27.14], [-3.04, 2.08, 27.14], [-3.04, 0.02, 25.04], [-4.49, 2.08, 25.04], [-0.13, 0.02, 25.04], [-0.13, 2.08, 22.95], [-1.59, 0.02, 22.95], [-3.04, 2.08, 22.95], [-3.04, 0.02, 20.85], [-4.49, 2.08, 20.85], [-0.13, 0.02, 20.85], [-0.13, 2.08, 18.76], [-1.59, 0.02, 18.76], [-3.04, 2.08, 18.76]], "relaxed_positions_A": [[-1.45, 2.05, 6.61], [-2.9, 4.11, 7.87], [-1.45, 2.05, 9.45], [-2.91, 0.0, 10.87], [-1.44, 2.06, 12.36], [-2.91, 0.01, 13.78], [-1.47, 2.06, 15.31], [-3.0, 0.01, 16.67], [-4.35, 2.05, 6.61], [-5.81, 4.11, 7.87], [-4.36, 2.05, 9.45], [-5.81, 0.0, 10.87], [-4.37, 2.06, 12.34], [-5.82, 0.01, 13.81], [-4.4, 2.06, 15.28], [-5.83, 0.01, 16.74], [-3.02, 0.02, 29.19], [-4.48, 2.08, 29.19], [-0.12, 0.02, 29.19], [-0.12, 2.08, 27.1], [-1.57, 0.02, 27.1], [-3.02, 2.08, 27.1], [-3.02, 0.02, 25.0], [-4.48, 2.08, 25.0], [-0.12, 0.02, 25.0], [-0.11, 2.08, 22.9], [-1.56, 0.02, 22.92], [-3.03, 2.08, 22.91], [-3.01, 0.02, 20.84], [-4.47, 2.07, 20.8], [-0.1, 0.02, 20.81], [-0.04, 2.07, 18.55], [-1.53, 0.02, 18.81], [-2.98, 2.07, 18.74]], "largest_force_eV_per_A": 0.057}, "run_times": ["structure search with the learned potential PET-MAD and D3 (34 atoms): 76 s on 16 vCPUs (AMD EPYC).", "r²SCAN+rVV10 relaxation of a slab in our DFT code, 3 runs (16 to 34 atoms): 13 to 299 s each on 16 vCPUs (AMD EPYC, Intel Xeon).", "r²SCAN+rVV10 single point of a slab in our DFT code, 3 runs (16 to 34 atoms): 18 to 209 s each on 16 vCPUs (AMD EPYC)."]}